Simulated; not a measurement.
{"formula": "Sr2SnS4", "space_group": "Pnma", "property": "refractive index and optical absorption", "method": {"name": "r²SCAN+rVV10 by independent particles, moved to HSE06's gap, without excitons, local fields, phonons or spin–orbit coupling", "program": "dft", "known_error": "In our tests on 54 crystals with direct gaps over 1.2 eV, it missed the refractive index measured below the gap by 3% on average, while Abbe numbers were about a quarter too high, and absorption near the edge was often only half the measured."}, "notes": ["The onsets share the error of HSE06's gap. In our tests on 150 semiconductors to which it gave 1 to 4 eV, HSE06 missed the measured gap by 0.3 eV on average, and was up to about 1 eV too narrow in ionic ones.", "The remaining notes are on the crystal's structure and ground state.", "The gap in r²SCAN+rVV10 is typically 20 to 30% too narrow, by our tests."], "values": {"refractive_index_at_long_wavelengths": 2.06, "electronic_permittivity": 4.24, "refractive_index_at_589_nm": 2.14, "refractive_index_at_589_nm_by_polarisation": {"along a": 2.12, "along b": 2.12, "along c": 2.19}, "birefringence_at_long_wavelengths": 0.063, "birefringence_at_589_nm": 0.075, "abbe_number": 17, "onset_of_direct_absorption_at_1_per_μm_eV": 3.59, "onset_above_band_gap_eV": 0.04, "onset_of_direct_absorption_at_10_per_μm_eV": 3.94, "direct_absorption_at_589_nm_per_μm": 0, "efficiency_of_an_ideal_solar_cell_0.5_μm_thick_by_direct_absorption_percent": 0.9}, "structure": {"cell": {"a": 14.446, "b": 8.673, "c": 6.719}, "sites": [["Sr", "4a", 0, 0, 0], ["Sr", "4c", 0.2249, 0.25, 0.4839], ["Sn", "4c", 0.4049, 0.25, 0.9131], ["S", "4c", 0.058, 0.25, 0.7305], ["S", "4c", 0.4072, 0.25, 0.2661], ["S", "8d", 0.1702, 0.5337, 0.2571]], "relaxed_in": "r²SCAN+rVV10", "starting_structure": "a guess, made by putting other elements into another crystal's structure, and relaxing or resizing it with learned potentials"}, "ground_state": {"method": "r²SCAN+rVV10", "program": "dft", "energy_above_hull_meV_per_atom": 22, "magnetic_order": "none"}, "notes_on_the_results": {"notes": ["Every transition is moved up by 0.67 eV, which makes the least direct gap 3.55 eV, as in HSE06. That is also its band gap.", "The transition across r²SCAN+rVV10's least direct gap, at Γ, is allowed: its Kane energy 2|p|²/m is 2.48 eV, as a mean over polarisations (4.7 along a, 2.8 along b and 0.00 along c). That is summed over the 2 transitions within about 0.03 eV of the lowest. Another strong transition lies only 0.09 eV higher, and isn't counted.", "Some polarisation reaches 1 per μm at 3.56 eV, and at 3.64 eV all of them do, a spread of 0.08 eV. By axis, it is first reached at 3.56 eV along a, 3.60 eV along b and 3.64 eV along c.", "Up to 11 eV, the mean ε₂, smoothed by 0.1 eV, has peaks of 3.1 at 4.5 eV and 8.9 at 6.7 eV."]}, "run_times": {"this_property": ["HSE06 single point with band energies (28 atoms, 12 k-points, bands at 8 k-points): 34 s on 32 vCPUs (AMD EPYC).", "r²SCAN+rVV10 single point with independent-particle optics (28 atoms, 24 k-points, 12-point k-mesh for the optics, 303 bands, k·p interpolation between the k-points): 68 s on 16 vCPUs (AMD EPYC).", "r²SCAN+rVV10 single point with independent-particle optics (28 atoms, 24 k-points, 1 k-point for the optics, 102 empty bands): 27 s on 16 vCPUs (AMD EPYC).", "Together these used 43 vCPU-minutes."]}}